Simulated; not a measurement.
{"material": "amorphous SiO₂/largely crystalline HfO₂ with an oxide layer of 75% Sr and 25% Pr", "family": "dipole layers between amorphous silica and largely crystalline hafnia", "design": {"dopant": "Sr", "codopant": "Pr", "share": 25}, "added_cations_1e14_per_cm2": {"Pr": 1.81, "Sr": 5.44}, "method": "Learned potentials made this structure. NEP89 quenched the two films, and PET-MAD relaxed them, and then, with every mass set to 25 u, melted the middle of the stack at 5000 K, held it at 3200 K for 4.5 ps, cooled it to 1400 K in 9 ps and then to 100 K, and relaxed it. r²SCAN in our DFT code at 500 eV (PAW, Γ point, dipole correction) then relaxed it for up to 12 steps, towards 0.12 eV/Å. Atoms tagged 0 stayed where the potentials put them, and those tagged 2 moved as one body. The undoped stacks' and crystalline oxides' values were calculated beforehand in our DFT code, with the same PAW files. A threshold shift is the vacuum step of a blank, which is the same stack with a layer of HfO₂, less this stack's. The learned potential is poor for open 4f shells, so it melted La in place of Pr, and only the DFT relaxation tells the two apart. There Pr is trivalent, with its 4f electrons held in the core, so their levels are left out of the gap.", "check_against_measurements": "This method missed its check: for six elements, differences between mean shifts were 0.32 V off, where 0.25 was allowed and predicting no change gives 0.44. That supports a large change's direction, and not its size. The other quantities are unchecked. No measured shift was compared for Pr. Measured with Sr alone, in other stacks: the most negative of five caps of unknown dose (Kirsch et al., Applied Physics Letters, 2008), whose shifts were 0.25 to 0.6 V in size (Sivasubramani et al., VLSI Symposium 2007).", "limits": "There is no silicon channel, gate metal or fixed charge, and the layer was put at the interface by hand. The potentials have no explicit long-range electrostatics. PET-MAD's energies favour large dipoles more than r²SCAN's do, so it probably exaggerates differences between layers. The slab's free faces can set its gap. The melt's height is fixed by an assumed volume for each oxide, which the added thickness mostly repeats.", "note": "This is one small glass. Its step scatters from glass to glass by 0.6 to 1.2 V, depending on the layer, so only the mean of many is a prediction. A state's shares are as our DFT code divides it among the atoms, and another division would give other shares.", "caution": "Some of these results are doubtful; see the notes after them.", "zero_of_the_shifts": "The blank only adds HfO₂ to HfO₂, which should shift nothing, yet its vacuum step lies 0.26 ± 0.05 V from that of the stack with no layer, for an unknown cause. So the zero of these shifts is unsure by about that much, and those from the blank were mostly more negative than the measured ones.", "threshold_shift_of_all_cells_V": {"mean": -0.888, "standard_error": 0.077, "cells": 127, "mean_from_the_stack_with_no_layer": -0.621}, "r2SCAN": {"vacuum_step_hafnia_less_silica_eV": -0.724, "slab_gap_eV": 4.393, "highest_filled_state_shares": {"O": 0.96, "Si": 0.03, "Hf": 0.0, "Pr": 0.0, "Sr": 0.01}, "lowest_empty_state_shares": {"O": 0.4, "Si": 0.0, "Hf": 0.6, "Pr": 0.0, "Sr": 0.0}, "threshold_shift_V": -1.279, "largest_force_left_eV_per_angstrom": 0.112, "dopants": {"Pr": {"effective_coordination_number": 6.16, "oxygen_bond_angstrom": 2.406, "share_of_its_oxygens_on_Si": 0.33, "share_of_its_oxygens_on_Hf": 0.75}, "Sr": {"effective_coordination_number": 5.35, "oxygen_bond_angstrom": 2.571, "share_of_its_oxygens_on_Si": 0.66, "share_of_its_oxygens_on_Hf": 0.52}}, "Si_O_Si_bridges": 41, "oxygens_on_one_Si": 14, "O_O_bonds": 0}, "structure_from_the_learned_potentials": {"cell_angstrom": [10.5, 10.5, 30.0], "elements": "O O Si O Si Si Si O O O O Si O O O O O O O Si O Si O Si O Si Si O O Si O Si O O O O O Si O O Si O Si Si O O Si O O O O Si Si O O O Si O Si O O O O O O O O Si O Si Si O Hf O O Hf O Hf O O Hf O Hf O O O O O Hf Hf O O Hf O O O O Hf O O Hf O O O O O O O Hf Hf O O O O Hf O Hf O Hf Hf O O Hf Hf Hf O O Hf O O Hf O Hf O O O O Hf O Hf O O O O Pr O Pr O O Sr O O O O Sr Sr Sr O Sr Sr O", "tags": "01110001101101101001010101101101101111000100010111111011000110001001110122111111122221211221121121211211112212212122222112221121222221112211212111111111111111111", "positions_angstrom": [[1.367, 3.552, 9.299], [0.057, 2.398, 11.511], [6.747, 5.134, 9.833], [5.277, 7.656, 12.91], [2.68, 0.043, 7.504], [1.785, 3.06, 7.802], [7.221, 2.867, 6.188], [2.737, 8.36, 13.438], [7.699, 1.639, 10.263], [1.906, 1.447, 7.736], [9.228, 10.249, 11.142], [3.774, 7.63, 12.384], [5.672, 4.278, 8.891], [1.956, 6.009, 16.676], [6.097, 6.26, 10.805], [3.459, 10.0, 8.85], [0.25, 8.646, 12.288], [0.466, 3.497, 6.877], [2.461, 7.602, 8.829], [1.299, 4.821, 15.743], [6.526, 1.433, 5.786], [1.927, 5.408, 12.933], [8.234, 2.994, 7.54], [7.755, 0.062, 10.553], [9.153, 5.465, 6.81], [6.411, 6.52, 12.448], [9.891, 2.095, 13.006], [6.089, 9.77, 7.02], [5.837, 2.287, 11.995], [5.614, 0.731, 12.588], [8.081, 5.749, 9.128], [0.285, 9.752, 11.112], [4.124, 0.345, 12.092], [5.876, 3.805, 6.4], [2.402, 1.417, 13.759], [2.697, 2.449, 11.326], [6.23, 5.113, 13.188], [1.336, 3.222, 10.898], [10.291, 7.312, 8.123], [7.688, 7.738, 7.598], [4.943, 3.433, 7.711], [2.357, 0.454, 16.59], [8.811, 6.591, 7.931], [9.366, 3.856, 6.657], [3.839, 0.305, 6.356], [3.664, 8.352, 10.964], [5.399, 0.698, 6.752], [1.251, 4.615, 11.717], [0.821, 6.515, 13.364], [7.839, 7.178, 12.79], [3.263, 6.086, 12.334], [6.632, 5.335, 16.458], [7.321, 2.668, 11.442], [5.242, 8.067, 8.81], [7.489, 4.127, 10.87], [6.069, 6.74, 15.864], [3.756, 8.474, 9.382], [8.5, 3.417, 5.268], [6.584, 8.789, 8.188], [6.717, 10.265, 11.794], [5.302, 4.747, 17.197], [1.533, 9.385, 7.207], [3.312, 3.668, 7.501], [7.314, 9.8, 9.236], [5.934, 0.78, 14.126], [0.505, 9.265, 9.6], [5.182, 1.82, 7.943], [2.676, 1.068, 12.222], [8.306, 2.508, 12.734], [1.099, 8.115, 13.547], [1.046, 8.33, 8.386], [1.551, 0.163, 11.483], [8.434, 9.638, 23.198], [4.936, 0.573, 24.725], [6.373, 6.871, 19.174], [1.266, 0.222, 18.32], [3.672, 6.626, 19.471], [4.992, 5.152, 19.162], [10.048, 6.753, 18.922], [4.979, 4.188, 21.054], [10.064, 2.934, 20.633], [10.181, 5.505, 22.916], [1.429, 4.386, 23.202], [3.184, 0.25, 22.913], [3.182, 5.497, 22.907], [9.866, 4.152, 19.005], [10.184, 0.255, 22.905], [8.435, 1.629, 20.992], [10.253, 8.117, 20.542], [6.683, 6.973, 24.298], [1.431, 0.572, 24.726], [10.319, 0.894, 16.777], [6.642, 8.126, 17.252], [1.429, 3.014, 24.676], [7.258, 4.145, 15.564], [10.113, 9.392, 18.848], [4.928, 3.015, 24.68], [8.378, 5.566, 19.435], [3.181, 2.971, 22.72], [6.843, 4.213, 19.208], [6.765, 2.72, 20.555], [8.43, 5.825, 24.732], [2.254, 4.667, 14.341], [1.445, 3.744, 20.973], [8.469, 4.221, 21.114], [2.606, 1.241, 19.428], [10.182, 8.228, 22.719], [6.682, 8.226, 22.715], [6.771, 8.296, 20.584], [10.183, 6.975, 24.304], [4.933, 5.824, 24.721], [5.101, 1.638, 20.455], [10.184, 2.979, 22.718], [8.418, 7.001, 20.837], [3.184, 6.97, 24.295], [3.183, 8.223, 22.711], [10.184, 1.722, 24.3], [6.684, 0.254, 22.908], [6.684, 1.72, 24.303], [3.354, 2.664, 20.589], [8.473, 9.5, 21.061], [8.434, 0.572, 24.726], [1.433, 9.637, 23.197], [3.183, 1.72, 24.304], [1.07, 1.502, 15.358], [4.886, 9.051, 20.927], [8.432, 8.267, 24.671], [2.957, 8.296, 20.44], [4.932, 8.265, 24.669], [8.435, 3.014, 24.674], [4.932, 4.382, 23.201], [6.684, 5.501, 22.91], [8.433, 4.389, 23.203], [2.402, 8.992, 18.592], [3.436, 3.856, 18.992], [10.373, 1.444, 19.35], [1.435, 8.265, 24.67], [4.934, 9.636, 23.197], [7.331, 1.646, 18.665], [8.615, 0.305, 19.426], [1.435, 5.824, 24.727], [7.112, 9.396, 18.91], [6.678, 2.975, 22.722], [1.343, 9.471, 21.082], [1.587, 5.354, 19.025], [7.935, 5.917, 17.368], [10.012, 7.51, 16.746], [8.176, 8.7, 16.176], [1.346, 3.311, 16.378], [5.207, 3.363, 14.349], [5.157, 9.248, 16.902], [10.104, 0.667, 13.718], [0.692, 8.617, 14.993], [10.378, 3.083, 14.179], [4.888, 0.686, 18.194], [3.13, 8.408, 16.203], [9.033, 3.042, 16.974], [1.402, 6.951, 20.718], [8.155, 9.455, 13.845], [8.75, 5.055, 13.702], [10.246, 5.326, 15.673]]}, "structure_after_r2SCAN": {"cell_angstrom": [10.5, 10.5, 30.0], "elements": "O O Si O Si Si Si O O O O Si O O O O O O O Si O Si O Si O Si Si O O Si O Si O O O O O Si O O Si O Si Si O O Si O O O O Si Si O O O Si O Si O O O O O O O O Si O Si Si O Hf O O Hf O Hf O O Hf O Hf O O O O O Hf Hf O O Hf O O O O Hf O O Hf O O O O O O O Hf Hf O O O O Hf O Hf O Hf Hf O O Hf Hf Hf O O Hf O O Hf O Hf O O O O Hf O Hf O O O O Pr O Pr O O Sr O O O O Sr Sr Sr O Sr Sr O", "tags": "01110001101101101001010101101101101111000100010111111011000110001001110122111111122221211221121121211211112212212122222112221121222221112211212111111111111111111", "positions_angstrom": [[1.367, 3.552, 9.299], [0.089, 2.309, 11.445], [6.749, 5.129, 9.84], [5.27, 7.635, 12.909], [2.68, 0.043, 7.504], [1.785, 3.06, 7.802], [7.221, 2.867, 6.188], [2.71, 8.316, 13.396], [7.681, 1.634, 10.219], [1.906, 1.447, 7.736], [9.249, 10.276, 11.11], [3.776, 7.604, 12.362], [5.672, 4.278, 8.891], [1.911, 5.959, 16.647], [6.1, 6.26, 10.798], [3.459, 10.0, 8.85], [0.202, 8.604, 12.261], [0.466, 3.497, 6.877], [2.461, 7.602, 8.829], [1.312, 4.766, 15.687], [6.526, 1.433, 5.786], [1.956, 5.366, 12.892], [8.234, 2.994, 7.54], [7.769, 0.065, 10.543], [9.153, 5.465, 6.81], [6.41, 6.505, 12.449], [9.927, 2.039, 12.947], [6.089, 9.77, 7.02], [5.852, 2.263, 11.999], [5.648, 0.708, 12.598], [8.081, 5.749, 9.128], [0.288, 9.737, 11.115], [4.173, 0.293, 12.087], [5.876, 3.805, 6.4], [2.452, 1.416, 13.715], [2.733, 2.352, 11.236], [6.217, 5.082, 13.145], [1.368, 3.147, 10.875], [10.291, 7.312, 8.123], [7.688, 7.738, 7.598], [4.943, 3.433, 7.711], [2.346, 0.35, 16.483], [8.811, 6.591, 7.931], [9.366, 3.856, 6.657], [3.839, 0.305, 6.356], [3.677, 8.354, 10.958], [5.399, 0.698, 6.752], [1.294, 4.517, 11.717], [0.821, 6.458, 13.267], [7.846, 7.15, 12.772], [3.271, 6.062, 12.267], [6.707, 5.272, 16.33], [7.323, 2.645, 11.419], [5.242, 8.067, 8.81], [7.495, 4.11, 10.859], [6.189, 6.672, 15.706], [3.756, 8.474, 9.382], [8.5, 3.417, 5.268], [6.584, 8.789, 8.188], [6.754, 10.261, 11.793], [5.348, 4.71, 17.045], [1.533, 9.385, 7.207], [3.312, 3.668, 7.501], [7.314, 9.8, 9.236], [5.981, 0.756, 14.131], [0.505, 9.265, 9.6], [5.182, 1.82, 7.943], [2.725, 1.013, 12.194], [8.345, 2.451, 12.674], [1.074, 8.052, 13.496], [1.046, 8.33, 8.386], [1.596, 0.075, 11.506], [8.469, 9.568, 23.071], [4.971, 0.504, 24.599], [6.408, 6.793, 19.054], [1.296, 0.147, 18.24], [3.7, 6.552, 19.347], [5.017, 5.078, 19.02], [10.09, 6.666, 18.842], [5.019, 4.139, 20.917], [10.099, 2.856, 20.514], [10.216, 5.436, 22.79], [1.464, 4.317, 23.075], [3.219, 0.18, 22.787], [3.217, 5.427, 22.781], [9.908, 4.068, 18.895], [10.219, 0.185, 22.779], [8.462, 1.56, 20.87], [10.289, 8.045, 20.43], [6.719, 6.903, 24.172], [1.467, 0.502, 24.6], [10.322, 0.891, 16.709], [6.669, 8.045, 17.137], [1.464, 2.944, 24.55], [7.309, 4.063, 15.448], [10.153, 9.302, 18.712], [4.964, 2.946, 24.554], [8.414, 5.486, 19.341], [3.216, 2.902, 22.593], [6.878, 4.139, 19.067], [6.796, 2.655, 20.431], [8.466, 5.756, 24.606], [2.306, 4.668, 14.314], [1.482, 3.678, 20.841], [8.497, 4.149, 20.99], [2.65, 1.174, 19.321], [10.217, 8.159, 22.593], [6.718, 8.157, 22.589], [6.814, 8.214, 20.464], [10.218, 6.906, 24.178], [4.968, 5.754, 24.595], [5.13, 1.583, 20.402], [10.219, 2.909, 22.592], [8.444, 6.927, 20.736], [3.219, 6.901, 24.168], [3.218, 8.153, 22.584], [10.219, 1.652, 24.173], [6.72, 0.184, 22.782], [6.719, 1.65, 24.177], [3.385, 2.614, 20.46], [8.511, 9.429, 20.929], [8.469, 0.502, 24.599], [1.468, 9.567, 23.071], [3.218, 1.65, 24.178], [1.087, 1.456, 15.302], [4.924, 8.986, 20.785], [8.467, 8.198, 24.545], [3.0, 8.208, 20.338], [4.967, 8.195, 24.543], [8.47, 2.944, 24.547], [4.967, 4.313, 23.074], [6.719, 5.432, 22.783], [8.468, 4.319, 23.077], [2.486, 8.947, 18.499], [3.472, 3.788, 18.855], [10.422, 1.339, 19.288], [1.47, 8.196, 24.544], [4.969, 9.567, 23.071], [7.339, 1.561, 18.571], [8.648, 0.234, 19.305], [1.47, 5.755, 24.601], [7.118, 9.329, 18.796], [6.713, 2.905, 22.596], [1.375, 9.399, 20.945], [1.617, 5.284, 18.965], [8.008, 5.827, 17.257], [10.005, 7.356, 16.658], [8.217, 8.655, 16.123], [1.38, 3.262, 16.308], [5.18, 3.366, 14.355], [5.18, 9.128, 16.758], [10.149, 0.618, 13.67], [0.66, 8.517, 14.95], [10.431, 3.047, 14.087], [4.927, 0.421, 18.27], [3.105, 8.367, 16.119], [9.02, 2.984, 16.876], [1.439, 6.881, 20.634], [8.175, 9.428, 13.841], [8.775, 4.986, 13.592], [10.26, 5.255, 15.549]]}, "notes_on_the_results": {"known_limit": "Where our DFT code holds a lanthanide's 4f shell in the core, it uses pslibrary's PAW files with an added f projector. That projector was set by agreement with VASP, so a repeat in VASP isn't wholly independent. "}, "run_times": ["melt and quench of 2 cells with the learned potential PET-MAD, 64 runs (161 atoms): 2,069 to 5,123 s each on 4 vCPUs (AMD EPYC, Intel Xeon).", "r²SCAN relaxation in our DFT code, 127 runs (161 atoms): 134 to 1,292 s each on 16 vCPUs (AMD EPYC, Intel Xeon).", "HSE06 single point in our DFT code, 4 runs (161 atoms): 418 to 782 s each on 16 vCPUs (AMD EPYC, Intel Xeon)."]}